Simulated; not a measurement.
{"formula": "TaN", "space_group": "P-6m2", "property": "a calculation that gave no result", "of": {"calculation": "a search for hops in a learned potential", "settings": {"ion": "N", "by": "interstitial"}}, "method": {"name": "a search for hops in a learned potential, for the crystal as relaxed in r²SCAN", "program": "UPET 0.3.1, and the DFT code"}, "notes": ["The remaining notes are on the crystal's structure and ground state.", "A real form can lie above another if it is made at high pressure or temperature. DFT can also misrank two forms, as r²SCAN puts rutile above anatase, and hcp Co above bcc."], "structure": {"cell": {"a": 2.936, "c": 2.885}, "sites": [["Ta", "1a", 0, 0, 0], ["N", "1d", "1/3", "2/3", 0.5]], "relaxed_in": "r²SCAN", "starting_structure": "a measured one from the Crystallography Open Database"}, "ground_state": {"method": "r²SCAN", "program": "dft", "energy_above_hull_meV_per_atom": 22, "magnetic_order": "none"}, "notes_on_the_results": {"notes": ["No barrier is given for interstitial N, since the search in the learned potential failed to reach the saddle of a hop that may decide the barrier, and a second search, in PET-OMat, gave no sound path either. So DFT had no sound path to calculate. The search ran in the learned potential PET-MAD, in a supercell of 54 atoms that repeats every 8.7 Å, with the crystal's lattice held. The interstitial and its saddles were then relaxed again in a cell of 324 atoms (15.3 Å), whose energies are given. The interstitial can rest in several forms. Form A is at (0.33, 0.67, 0.28), with 3 Ta at 1.98 Å and 1 N at 1.29 Å. Form B, which is 0.12 eV higher, is at (0.67, 0.33, 0.00), with 3 Ta at 1.83 Å and 6 N at 2.39 Å. Form C, which is 0.86 eV higher, is at (0.07, 0.47, 0.50), with 4 Ta at 2.03 to 2.19 Å and 1 N at 1.34 Å. Energies are counted from the interstitial's lowest form. The interstitial's lowest hops are one from form C to form C, of 0.70 Å in the ab plane, with its saddle at 1.46 eV; one from form A to form C, of 0.70 Å in the ab plane, at 2.05 eV in the smaller cell; one from form A to form B, of 2.22 Å, at 2.38 eV; one from form A to form C, of 2.97 Å, at 2.39 eV; one from form B to form B, of 2.88 Å along c, at 2.39 eV. A saddle that is given only for the smaller cell couldn't be followed into the larger. Of 23 candidate hops, 6 were followed to a saddle. As the potential relaxes them, without DFT, the hops that it followed to a saddle cross the crystal in all three directions at 2.38 eV, which is at best an upper limit. That figure doesn't count as a value. Halfway along, and roughly relaxed by the potential in the smaller cell, one hop whose saddle wasn't reached lies at 0.23 eV. The search broke down there, so that is no result. Its band had its highest image at 12.30 eV when given up, which is no result either. The search was then repeated with PET-OMat as the potential. As the potential relaxes them, without DFT, the hops that it followed to a saddle cross the crystal along c at 1.81 eV, which is at best an upper limit. That figure doesn't count as a value. Halfway along, and roughly relaxed by the potential in the smaller cell, one hop whose saddle wasn't reached lies at 0.40 eV. The search broke down there, so that is no result. Its band had its highest image at 9.77 eV when given up, which is no result either. Every barrier, place, length and energy here, but the perfect crystal's, comes from structures that the learned potential relaxed and DFT didn't. Fixed settings of the search for hops, unless a run says otherwise: BFGS relaxes the defect's forms to 0.015 eV/Å or for 150 steps, whichever comes first. A band starts with 5 to 9 images between its ends, and has springs of 1 eV/Å² and the improved tangent. FIRE moves it to 0.3 eV/Å or for 25 steps, and then, with its top image climbing and looser limits for the others, to 0.04 eV/Å or for 80 steps. A band that passes a resting place is split there. A top image that hasn't settled is then moved on its own, by BFGS. A hop is given up if its ends relax to other places, if over 0.12 eV/Å is left on its top image, or if an atom jumps over 2.2 Å between images. In a larger cell BFGS relaxes each form and saddle to 0.01 eV/Å or for 110 steps, with a saddle kept from moving along its band. Any band still running 120 minutes into the search is stopped, and so is any relaxation at 180 minutes. Within one search, any second potential only recalculates the energies, with no atom moved, and its figures aren't given here.", "The remaining notes are on the crystal's structure and ground state.", "The crystal lies 22 meV per atom above another structure of this formula, a measured one (COD 2106407) in space group P-62m."]}, "run_times": {"this_calculation": ["The learned potential PET-MAD, relaxations and nudged elastic bands for an interstitial's hops (55 atoms, at least 6 paths, minima and saddles relaxed again with 325 atoms): 25 min on 16 vCPUs (Intel Xeon).", "The learned potential PET-OMat, relaxations and nudged elastic bands for an interstitial's hops (55 atoms, at least 4 paths, minima and saddles relaxed again with 325 atoms): 14 min on 16 vCPUs (Intel Xeon).", "Together these used 10 vCPU-hours."]}}